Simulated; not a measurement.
{"formula": "KNiMnS3", "space_group": "P2_1/m", "property": "relaxed structure and formation energy", "method": {"name": "r²SCAN", "program": "dft", "known_error": "On magnetic metals in our tests, it missed measured formation enthalpies by 0.08 eV per atom and volumes by 2% on average. Its competing phases and elements may have used any of our builds. Put on one zero, their energies agreed within 0.13 meV per atom in nine of ten, but about one magnetic run in fifty ended in another state."}, "notes": ["A learned potential took the relaxation's first steps, and DFT finished it. No distortion of lower symmetry was looked for, except any that an order of spins or orbitals brings, so the crystal may be unstable against one.", "The hull is built from a list of measured and predicted phases of these elements, in the same method. Most of those were relaxed by a learned potential and then loosely by DFT, which in a few left the potential's cell as it was.", "In our tests the cohesive energies of 22 transition metals missed by 0.4 eV per atom on average, and a compound carries its elements' errors in proportion.", "The states at the Fermi level are averaged over about 0.1 eV.", "A label such as S1 counts that element's sites, in the structure's order.", "Our list of phases has no other structure of this formula, so none was compared.", "Without a U, r²SCAN can turn an insulating sulfide or selenide with moments into a metal, as r²SCAN did GaV₄S₈ in our tests, though most such metals had no gap in HSE06 either.", "r²SCAN can give a metal moments that are too large, or that the real one lacks, and can choose the wrong order."], "structure": {"cell": {"a": 8.368, "b": 3.538, "c": 9.186, "beta": 107.25}, "sites": [["K", "2e", 0.1949, 0.25, 0.227], ["Ni", "2e", 0.0803, 0.25, 0.5931], ["Mn", "2e", 0.6493, 0.25, 0.1332], ["S", "2e", 0.1523, 0.25, 0.8491], ["S", "2e", 0.5294, 0.25, 0.8435], ["S", "2e", 0.8011, 0.25, 0.4765]], "relaxed_in": "r²SCAN", "before_relaxation": {"source": "a calculated one from the Alexandria database", "space_group": "P2_1/m", "cell": {"a": 8.124, "b": 3.545, "c": 8.998, "beta": 114.17}, "sites": [["K", "2e", 0.2349, 0.25, 0.2613], ["Ni", "2e", 0.0842, 0.25, 0.6081], ["Mn", "2e", 0.6861, 0.25, 0.1555], ["S", "2e", 0.1296, 0.25, 0.8666], ["S", "2e", 0.5216, 0.25, 0.8653], ["S", "2e", 0.7816, 0.25, 0.4402]]}}, "values": {"formation_energy_eV_per_atom": -0.911, "energy_above_hull_meV_per_atom": 64, "cohesive_energy_eV_per_atom": 3.84, "band_gap_eV": 0.0, "states_at_fermi_level_per_eV_per_atom": 0.21, "unenhanced_sommerfeld_coefficient_mJ_per_K2_per_mol_of_atoms": 0.5, "density_g_per_cm3": 3.18, "volume_Å3_per_atom": 21.65, "magnetic_order": "antiferromagnetic", "kind_of_order_is_decided_in_this_method": true, "net_moment_μB_per_formula_unit": 0.0, "dimensions_of_bonding": 3, "is_polar": false, "nearest_neighbours_Å": {"Ni–S": 2.21, "Mn–S": 2.37, "K–S": 3.12}, "neighbours": {"K": "7 S at 3.12 to 3.38 Å", "Ni": "4 S (2 at 2.21, 1 at 2.25 and 1 at 2.26 Å) and 2 Ni at 2.55 Å [NiS₄ tetrahedron, angles 106 to 114°]", "Mn": "6 S (5 at 2.37 to 2.55 and 1 at 3.03 Å) [MnS₆ octahedron, uneven bonds, angles 82 to 97°]", "S1": "1 Ni at 2.25 Å, 2 Mn at 2.40 Å and 3 K (2 at 3.29 and 1 at 3.38 Å)", "S2": "3 Mn (2 at 2.37 and 1 at 2.55 Å) and 2 K at 3.12 Å", "S3": "3 Ni (2 at 2.21 and 1 at 2.26 Å), 1 Mn at 3.03 Å and 2 K at 3.24 Å"}, "shortest_distances_of_other_pairs_Å": {"Ni–Mn": 3.35, "Mn–Mn": 3.43, "K–K": 3.54, "K–Ni": 3.66}, "lowest_mixture_of_other_formulas": [{"formula": "K2Mn3S4", "space_group": "P2/c", "share_of_atoms": 0.5, "formation_energy_eV_per_atom": -1.301, "structure_is_from": "the Materials Project"}, {"formula": "NiS2", "space_group": "Pa-3", "share_of_atoms": 0.25, "formation_energy_eV_per_atom": -0.429, "structure_is_from": "the Materials Project"}, {"formula": "K2Ni3S4", "space_group": "Fddd", "share_of_atoms": 0.25, "formation_energy_eV_per_atom": -0.868, "structure_is_from": "the Materials Project"}], "energy_above_that_mixture_meV_per_atom": 64}, "notes_on_the_results": {"notes": ["Through its 4 S, Ni shares edges with 2 Ni and 2 Mn, and corners with 2 Ni (Ni–S–Ni 106°) and 1 Mn. Through its 6 S, Mn shares edges with 2 Ni and 4 Mn, and a corner with 1 Ni. That count leaves out K.", "The formation energy is relative to bcc K, ferromagnetic fcc Ni, antiferromagnetic δ-Mn (lower in r²SCAN than its usual form) and orthorhombic S₈.", "Its electrons could fill whole bands, but these overlap the next by at least 1.00 eV."]}, "run_times": {"relaxation_and_ground_state": ["The learned potential PET-OMat, first guess at the structure, which DFT may not use (12 atoms): 14 s on 4 vCPUs (AMD EPYC).", "r²SCAN single point (12 atoms, 40 k-points, spin-polarised): 5.1 min on 4 vCPUs (Intel Xeon).", "r²SCAN single point, 2 runs (12 atoms, spin-polarised, light settings): 2.3 min (144 k-points) and 3.4 min (168 k-points) on 16 vCPUs (Intel Xeon).", "r²SCAN relaxation, 2 runs (spin-polarised): 36 s (12 atoms, 168 k-points, 7 steps) and 86 s (24 atoms, 90 k-points, 10 steps) on 16 vCPUs (Intel Xeon).", "r²SCAN single point, 43 runs (spin-polarised): from 8 s (12 atoms, 120 k-points, light settings) to 1.9 min (24 atoms, 72 k-points, light settings) on 16 vCPUs (Intel Xeon), summing to 20 min.", "r²SCAN single point with band energies (24 atoms, 192 k-points, bands at 157 k-points, spin-polarised): 90 s on 16 vCPUs (Intel Xeon).", "Together these used 8.2 vCPU-hours."]}}